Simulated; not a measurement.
{"series": "Loss of F from FeFₙ as a radical, in the gas", "what_changes": "the number of ligands, n", "about": "These values are gathered from the members' own records, and the series may have further members that aren't given here. A pair of members is compared in the methods that have both. The methods disagree on it if two put it in opposite orders, each by more than any stated margin, and it's otherwise too close to tell if one is within that margin. Signs are counted likewise. A percentage is null where the mean size is within the margin. Agreement between methods doesn't show that they're right.", "quantities": [{"quantity": "the reaction's enthalpy at 298 K, in kJ/mol", "methods_and_checks": ["Single points, in Gaussian bases, on PBE0-D3(BJ) structures, with shared vibrational and spin–orbit terms. CCSD(T) is in a triple-zeta basis, with MP2's correction to quadruple zeta. A member may never have been made. The check that follows covers only the members that are marked as within it. On 30 measured transition metals' bond enthalpies (nearly all to F, Cl or methyl, and none of them to Zr or Hf), ωB97M-V is off by a mean of 18 kJ/mol (4.8%), and passes the marks that were set beforehand."], "members": [{"member": "FeF3", "note": "It's within the check. ωB97M-V's reaction energy is 30 kJ/mol below CCSD(T)'s 364 (both electronic), so the main value is unsure.", "ωB97M-V": 326.7, "PBE0-D3(BJ)": 333.3, "r²SCAN-D4": 380.4, "ωB97M(2)": 328.7, "CCSD(T)": 356.4}, {"member": "FeF2", "note": "It's within the check. In ωB97M-V the broken-symmetry quartet (a mixture of spins, with ⟨S²⟩ = 4.41 in ωB97M-V) of FeF is only 2 kJ/mol higher, which is too little to be sure of its spin.", "ωB97M-V": 564.1, "PBE0-D3(BJ)": 542.4, "r²SCAN-D4": 559.0, "ωB97M(2)": 551.3, "CCSD(T)": 558.6}, {"member": "FeF", "note": "It's within the check. In ωB97M-V the broken-symmetry quartet (a mixture of spins, with ⟨S²⟩ = 4.41 in ωB97M-V) of FeF is only 2 kJ/mol higher, which is too little to be sure of its spin.", "ωB97M-V": 437.8, "PBE0-D3(BJ)": 464.1, "r²SCAN-D4": 491.5, "ωB97M(2)": 457.6, "CCSD(T)": 448.7}], "agreement": {"margin": 4.0, "all methods": {"on_each_member's_sign": {"agree": 3, "disagree": 0}, "on_each_pair's_order": {"agree": 3, "disagree": 0}}, "PBE0-D3(BJ) against ωB97M-V": {"on_each_member's_sign": {"agree": 3, "disagree": 0}, "on_each_pair's_order": {"agree": 3, "disagree": 0}, "mean_difference": 3.73, "mean_absolute_difference_as_percent_of_the_mean_size": 4.1, "mean_absolute_difference_in_changes_between_members_as_percent_of_their_mean_size": 20.2}, "r²SCAN-D4 against ωB97M-V": {"on_each_member's_sign": {"agree": 3, "disagree": 0}, "on_each_pair's_order": {"agree": 3, "disagree": 0}, "mean_difference": 34.1, "mean_absolute_difference_as_percent_of_the_mean_size": 8.5, "mean_absolute_difference_in_changes_between_members_as_percent_of_their_mean_size": 24.8}, "ωB97M(2) against ωB97M-V": {"on_each_member's_sign": {"agree": 3, "disagree": 0}, "on_each_pair's_order": {"agree": 3, "disagree": 0}, "mean_difference": 3.0, "mean_absolute_difference_as_percent_of_the_mean_size": 2.6, "mean_absolute_difference_in_changes_between_members_as_percent_of_their_mean_size": 13.7}, "CCSD(T) against ωB97M-V": {"on_each_member's_sign": {"agree": 3, "disagree": 0}, "on_each_pair's_order": {"agree": 3, "disagree": 0}, "mean_difference": 11.7, "mean_absolute_difference_as_percent_of_the_mean_size": 3.5, "mean_absolute_difference_in_changes_between_members_as_percent_of_their_mean_size": 14.8}}}, {"quantity": "the length of the bond that breaks, in Å", "methods_and_checks": ["Relaxed in PBE0-D3(BJ), in the DFT code. On 33 measured gas-phase bond lengths, PBE0-D3(BJ) is off by a mean of 0.009 Å (0.5%), and passes the marks that were set beforehand."], "members": [{"member": "FeF3", "PBE0-D3(BJ)": 1.749}, {"member": "FeF2", "PBE0-D3(BJ)": 1.748}, {"member": "FeF", "PBE0-D3(BJ)": 1.777}]}]}